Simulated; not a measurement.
{"formula": "Ti", "space_group": "P6_3/mmc", "property": "sound speeds, the Debye temperature, and rough estimates of the thermal conductivity", "method": {"name": "Christoffel's equation for sound, starting from the crystal as relaxed in vdW-DF-cx", "program": "VASP 6.6.1", "run_in": "vdW-DF-cx", "by_quantity": ["Debye temperature, longitudinal speed of sound, transverse speed of sound: vdW-DF-cx, from the elastic constants"], "in_general": "The elastic constants, from strained cells in the ground state's own method, give the speeds and the Debye temperature. Cahill's model gives the conductivity of a glass, and Slack's formula a rough one for the crystal, with no scattering calculated and the anharmonicity guessed from Poisson's ratio. In our test on 51 measured crystals, with r²SCAN's elastic constants, Slack's was typically off by a factor of 2.6, either way. The ground state's own program gives the stresses. Our own scripts fit the elastic constants to them, and apply the published formulas."}, "values": {"longitudinal_sound_speed_of_a_polycrystal_in_km/s": 6.2, "shear_sound_speed_of_a_polycrystal_in_km/s": 3.17, "Debye_mean_of_the_sound_speeds_in_km/s": 3.55, "highest_sound_speed_in_any_direction_in_km/s": 6.45, "lowest_sound_speed_in_any_direction_in_km/s": 2.99, "acoustic_impedance_of_a_polycrystal_in_MRayl": 29.4, "Debye_temperature_from_the_elastic_constants_in_K": 412, "least_lattice_thermal_conductivity_at_300_K_by_Cahill's_model_in_W/(m_K)": 0.93, "lattice_thermal_conductivity_at_300_K_by_Slack's_formula_in_W/(m_K)": null}, "structure": {"cell": {"a": 2.903, "c": 4.595}, "sites": [["Ti", "2c", "1/3", "2/3", 0.25]], "relaxed_in": "vdW-DF-cx", "starting_structure": "a measured one from the Crystallography Open Database"}, "notes_on_the_results": {"notes": ["Sound, from the elastic constants by VASP's vdW-DF-cx: in a polycrystal 6.20 km/s lengthwise and 3.17 in shear, from a bulk modulus of 119 GPa, a shear modulus of 47.6 GPa and a density of 4.74 g/cm³. Its acoustic impedance is 29.4 MRayl.", "The three waves' speeds in km/s are 6.24, 3.22 and 2.99 along a; 6.45, 2.99 and 2.99 along c. Over all directions they range from 2.99 to 6.45.", "Debye temperature: 412 K, from a mean speed of 3.55 km/s, which is over the single crystal's directions and weights the slowest waves most.", "Cahill's model gives 0.93 W/(m K) at 300 K for the conductivity that its lattice would have as a glass, which is roughly the least that it could have.", "In vdW-DF-cx it is a metal, whose electrons carry and scatter heat, so Slack's estimate is left out."]}, "run_times": {"this_calculation": ["The learned potential PET-OMat, finite-difference Hessian to precondition DFT's relaxation, 4 runs (2 atoms): 1 to 8 s each on 4 vCPUs (Intel Xeon), summing to 18 s.", "VASP, vdW-DF-cx relaxation in a fixed cell for the elastic constants, 4 runs (2 atoms, 14,112 k-points): from 40 s (1 step) to 20 min (4 steps) on 16 vCPUs, summing to 34 min.", "Together these used 9.1 vCPU-hours."]}}